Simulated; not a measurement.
{"property": "binding energies and charge levels of a defect pair", "host": "monoclinic HfO₂", "formula": "HfO2", "space_group": "P2_1/c", "defect": "Sr on a site of Hf next to Sr on a site of Hf", "symbol": "Sr_Hf–Sr_Hf", "method": "The defects' values and the gaps are calculated by DFT, and not measured. The main ones are the hybrid HSE06's, with PBE0's and r²SCAN's beside them where those were obtained. The program is the DFT code, a plane-wave PAW code, at 420 eV, with one mean-value k-point in each supercell. In every functional the cell is held at r²SCAN's lattice, and the host's sites and the distances between them are r²SCAN's. At each charge r²SCAN relaxed many starts in the small cell (sites, bonds made or broken, spins and random moves), and the best of those in the main cell. HSE06 then relaxed the best few at the charges that might be stable, with further starts where a carrier might settle on one atom. PBE0, whose gap is wider, relaxed HSE06's lowest states again. Charged cells have Kumagai and Oba's correction (Phys. Rev. B 89, 195205), by our own code, with the static permittivity. Band edges are the perfect crystal's in the same functional, a hybrid's from a coarse mesh plus r²SCAN's change to a fine one, and they aren't shifted to the measured gap. As a check of the size, r²SCAN's lowest structures were relaxed again in the large cell. There is no spin–orbit coupling, dispersion term or vibrational energy. Each run's spin is collinear and fixed. Open shells with no net spin were tried only on dangling bonds in a covalent crystal, or where some moments had turned over by themselves. Holes on separate anions were mostly tried only with parallel spins, so their net spin is undecided.", "known_error": "Against 60 measured levels of pairs, most of them in Si and none a deep one in an oxide, this method's HSE06 missed by 0.09 eV on average and by at most 0.42, so close levels or spins may be in the wrong order, and 14 of the 60 came out metastable or at or beyond a band's edge. Against 18 measured binding energies HSE06 missed by 0.21 eV on average and by at most 0.74, nearly always binding too strongly. Other functionals' values weren't checked against measurements. Levels in wide-gap oxides and nitrides are probably less sure, since they move with the share of exact exchange. The large cell moved about 95% of r²SCAN's levels and bindings by 0.09 eV or less, though it tends to move a layered host's further. Searching 61 defects again, with three times the random moves, found a lower state in HSE06 for 5 of them, by 0.2 to 0.5 eV, and at 7 of 183 stable charges.", "definitions": "The two parts are nearest neighbours of their kinds of site, and an interstitial lies beside its partner or on an atom beside it. A binding energy is the separate parts' energy less the pair's, so it's positive where they attract. At a fixed charge the parts share it in the cheapest way that their counted states allow, which may leave a hole (h⁺) or an electron (e⁻) to the crystal. At a given Fermi level each has its own stable charge, and electrons come and go at that level. A neutral defect is the lowest of its neutral state and its charged ones with their carriers given to the crystal, at the band's edge or self-trapped. Each charge has the lowest sites, shape and spin that were found for it, so a level may join states on unlike sites. Levels are thermodynamic. Stable charges, structures and unlabelled values are HSE06's. A level at or just beyond an edge is of a localised state, and may lie inside the real gap, above all where HSE06's is too narrow. Another functional's values are for the same charges, from its own valence band, and may lie outside its own gap. They're left out where no such state was obtained in it, or its lowest isn't counted. A state isn't counted if a carrier has over 30% of its weight spread on the far half of the atoms, so shallow, hydrogen-like levels are missing, and such a donor or acceptor shows as charged across the gap. Nor is one in which the host breaks down at an extreme charge, by joining its anions with more holes than the parts bring or by further atoms leaving their sites, though most that have a milder charge's shape do count, as do most pairs with v_O at +2. Such states weren't searched in full. A state's energy is its cell's less the perfect cell's, with its electrons exchanged at the valence band's top and no reservoir for its atoms. Its nearest atoms are in Å from its middle. An atom's moment is the spin in its share of the cell, which can be a neighbour's dangling bond's. A small v is a vacancy.", "notes_with_values_in_HSE06_unless_they_name_another_method": ["Some of these results are doubtful; see the notes after them."], "band_gap_eV": {"HSE06": 5.69, "PBE0": 6.45, "r2SCAN": 4.59}, "binding_energies": {"at_fixed_charge": [{"reaction": "Sr_Hf(0) + Sr_Hf(+1) → Sr_Hf–Sr_Hf(+1)", "binding_eV": {"HSE06": 1.45, "r2SCAN": 1.44}}, {"reaction": "Sr_Hf(0) + Sr_Hf(0) → Sr_Hf–Sr_Hf(0)", "binding_eV": {"HSE06": 1.35, "PBE0": 1.35, "r2SCAN": 1.26, "r2SCAN_in_the_large_cell": 1.27}}, {"reaction": "Sr_Hf(-2) + Sr_Hf(0) → Sr_Hf–Sr_Hf(-2)", "binding_eV": {"HSE06": 1.25, "PBE0": 1.25, "r2SCAN": 1.21, "r2SCAN_in_the_large_cell": 1.23}}, {"reaction": "Sr_Hf(-2) + Sr_Hf(-2) → Sr_Hf–Sr_Hf(-4)", "binding_eV": {"HSE06": -0.69, "PBE0": -0.69, "r2SCAN": -0.67, "r2SCAN_in_the_large_cell": -0.67}}], "by_fermi_level_in_HSE06": [{"fermi_level": "the host's own trapped hole's", "reaction": "Sr_Hf(+2) + Sr_Hf(+2) + 3 e⁻ → Sr_Hf–Sr_Hf(+1)", "binding_eV": {"HSE06": 0.41}}, {"fermi_level": "mid-gap", "reaction": "Sr_Hf(-2) + Sr_Hf(-2) → Sr_Hf–Sr_Hf(-4)", "binding_eV": {"HSE06": -0.69}}, {"fermi_level": "the conduction band's bottom", "reaction": "Sr_Hf(-2) + Sr_Hf(-2) → Sr_Hf–Sr_Hf(-4)", "binding_eV": {"HSE06": -0.69}}], "between_neutral_defects_in_HSE06": {"binding_eV": {"HSE06": 1.35}, "with_their_carriers_in_the_crystal": []}, "further_apart_in_r2SCAN": {"charge": -4, "about": "Some pairings beyond nearest neighbours, on the nearest pair's kinds of site, each relaxed once at its spin, with no search. A negative energy means that it's bound more strongly.", "pairings": [{"sites_apart_Å": 4.54, "energy_above_the_nearest_pair_eV": {"r2SCAN": -0.2}}]}}, "stable_charges_in_HSE06": [1, 0, -2, -4], "charge_transition_levels": [{"transition": "(+1/0)", "above_valence_band_eV": {"HSE06": 0.69, "r2SCAN": 0.1}, "below_conduction_band_in_HSE06_eV": 4.99}, {"transition": "(0/-2)", "above_valence_band_eV": {"HSE06": 1.26, "PBE0": 1.64, "r2SCAN": 0.43, "r2SCAN_in_the_large_cell": 0.44}, "below_conduction_band_in_HSE06_eV": 4.43}, {"transition": "(-2/-4)", "above_valence_band_eV": {"HSE06": 2.18, "PBE0": 2.56, "r2SCAN": 1.35, "r2SCAN_in_the_large_cell": 1.37}, "below_conduction_band_in_HSE06_eV": 3.51}], "levels_of_metastable_charges_between": [{"transition": "(0/-1)", "above_valence_band_eV": {"HSE06": 1.42, "r2SCAN": 0.38}, "below_conduction_band_in_HSE06_eV": 4.27}, {"transition": "(-1/-2)", "above_valence_band_eV": {"HSE06": 1.1, "r2SCAN": 0.49}, "below_conduction_band_in_HSE06_eV": 4.59}, {"transition": "(-2/-3)", "above_valence_band_eV": {"HSE06": 2.55, "r2SCAN": 1.57}, "below_conduction_band_in_HSE06_eV": 3.14}, {"transition": "(-3/-4)", "above_valence_band_eV": {"HSE06": 1.8, "r2SCAN": 1.13}, "below_conduction_band_in_HSE06_eV": 3.89}], "parts_alone": {"Sr_Hf": {"stable_charges_in_HSE06": [2, 1, 0, -2], "charge_transition_levels": [{"transition": "(+2/+1)", "above_valence_band_eV": {"HSE06": 0.38, "PBE0": 0.76, "r2SCAN": -0.19, "r2SCAN_in_the_large_cell": -0.18}, "below_conduction_band_in_HSE06_eV": 5.3}, {"transition": "(+1/0)", "above_valence_band_eV": {"HSE06": 0.59, "PBE0": 0.97, "r2SCAN": -0.08, "r2SCAN_in_the_large_cell": -0.08}, "below_conduction_band_in_HSE06_eV": 5.1}, {"transition": "(0/-2)", "above_valence_band_eV": {"HSE06": 1.21, "PBE0": 1.59, "r2SCAN": 0.41, "r2SCAN_in_the_large_cell": 0.42}, "below_conduction_band_in_HSE06_eV": 4.48}], "levels_of_metastable_charges_between": [{"transition": "(0/-1)", "above_valence_band_eV": {"HSE06": 1.33, "PBE0": 1.72, "r2SCAN": 0.38, "r2SCAN_in_the_large_cell": 0.38}, "below_conduction_band_in_HSE06_eV": 4.36}, {"transition": "(-1/-2)", "above_valence_band_eV": {"HSE06": 1.08, "PBE0": 1.47, "r2SCAN": 0.44, "r2SCAN_in_the_large_cell": 0.46}, "below_conduction_band_in_HSE06_eV": 4.6}]}}, "states": [{"method": "HSE06", "charge": 1, "stable_for_fermi_levels_eV": [0.0, 0.69], "net_spin_μB": 1, "structure": "One O lies between the sites, with 1 O at 1.31 Å, 2 Hf at 2.37 to 2.89 Å and 2 Sr at 2.44 to 2.59 Å. One O lies between the sites, with 1 O at 1.44 Å, 2 Hf at 2.05 to 2.71 Å and 2 Sr at 2.38 to 2.53 Å. One Sr lies 0.61 Å from a 7-fold site of Hf, with 8 O at 2.21 to 2.70 Å. One Sr lies 0.81 Å from a 7-fold site of Hf, with 9 O at 2.19 to 3.03 Å. A 3-fold site of O is empty, 2.82 Å from the O, 1.14 Å from the O and 2.47 Å from the Sr. A 3-fold site of O is empty, 1.31 Å from the O, 3.11 Å from the O and 1.66 Å from the Sr. The two empty sites are 2.57 Å apart. Its largest moments, in μB, are 0.53 on O, 0.29 on O and 0.12 on O.", "energy_eV": {"HSE06": 24363.927}, "of_which_Kumagai_Oba_correction_eV": -0.07, "nearest_atoms": ["O 0.61 -1.67 0.07", "O -1.36 1.12 0.43", "Sr -0.64 -0.05 -1.51", "Sr 0.97 0.47 1.20", "O 0.22 -1.77 1.32", "O -2.63 1.25 -0.23", "Hf -1.52 2.73 1.68", "O 2.29 1.50 2.60", "O -1.87 -1.37 -2.79", "O 0.23 1.99 -1.90", "Hf 2.02 -2.46 -1.66", "O 0.96 -1.37 -3.12", "O 2.58 1.53 -0.23", "O 2.97 -1.31 -0.14", "O -0.54 1.61 3.13", "O -2.18 1.39 -2.92", "O -2.21 -1.46 0.03", "O -3.03 1.37 2.48", "O 0.18 -3.41 -1.92", "O 2.48 -1.22 2.68", "Hf -3.64 -0.22 1.02", "O 0.36 3.40 1.65", "O -0.32 -4.28 0.71", "Hf -1.65 -2.90 1.39", "O -2.13 3.88 0.04", "O 2.53 -3.85 -0.18"]}, {"method": "HSE06", "charge": 0, "stable_for_fermi_levels_eV": [0.69, 1.26], "net_spin_μB": 0, "structure": "One O lies between the sites, with 1 O at 1.44 Å, 2 Hf at 2.04 to 2.77 Å and 2 Sr at 2.40 to 2.56 Å. One O lies between the sites, with 1 O at 1.44 Å, 2 Hf at 2.04 to 2.77 Å and 2 Sr at 2.40 to 2.56 Å. One Sr lies 0.77 Å from a 7-fold site of Hf, with 8 O at 2.22 to 2.93 Å. One Sr lies 0.77 Å from a 7-fold site of Hf, with 8 O at 2.22 to 2.93 Å. A 3-fold site of O is empty, 3.07 Å from the O, 1.12 Å from the O and 2.47 Å from the Sr. A 3-fold site of O is empty, 1.12 Å from the O, 3.07 Å from the O and 1.46 Å from the Sr. The two empty sites are 2.57 Å apart.", "energy_eV": {"HSE06": 24364.619}, "of_which_Kumagai_Oba_correction_eV": 0, "nearest_atoms": ["O 1.53 -1.07 -0.44", "O -1.53 1.08 0.44", "Sr -0.70 -0.24 -1.38", "Sr 0.70 0.24 1.39", "O 2.86 -1.24 0.08", "O -2.86 1.24 -0.09", "Hf -1.75 2.64 1.74", "Hf 1.75 -2.64 -1.74", "O 2.06 1.42 2.69", "O -2.05 -1.42 -2.69", "O -0.04 -1.86 1.83", "O 0.04 1.86 -1.83", "O 0.77 -1.56 -3.25", "O -0.77 1.56 3.24", "O -2.39 -1.49 0.13", "O 2.39 1.49 -0.13", "O 2.38 -1.30 2.81", "O -2.38 1.30 -2.81", "O -3.23 1.30 2.57", "O 3.23 -1.30 -2.57", "O 0.12 3.36 1.76", "O -0.12 -3.36 -1.76", "Hf 3.84 0.30 -1.12", "Hf -3.84 -0.30 1.11", "O -2.33 3.83 0.12", "O 2.33 -3.83 -0.12"], "next_state_found": {"method": "HSE06", "higher_by_eV": {"HSE06": 0.05}, "net_spin_μB": 0, "structure": "One O lies between the sites, with 1 O at 1.45 Å, 2 Hf at 2.29 to 2.61 Å and 2 Sr at 2.48 to 2.50 Å. One O lies between the sites, with 1 O at 1.45 Å, 2 Hf at 2.03 to 2.73 Å and 2 Sr at 2.35 to 2.66 Å. One Sr lies 0.59 Å from a 7-fold site of Hf, with 8 O at 2.21 to 2.67 Å. One Sr lies 0.56 Å from a 7-fold site of Hf, with 8 O at 2.23 to 2.93 Å. A 3-fold site of O is empty, 2.92 Å from the O, 1.11 Å from the O and 2.45 Å from the Sr. A 3-fold site of O is empty, 1.38 Å from the O, 3.09 Å from the O and 1.65 Å from the Sr. The two empty sites are 2.57 Å apart."}}, {"method": "HSE06", "charge": -1, "stable_for_fermi_levels_eV": null, "net_spin_μB": 1, "structure": "One O lies between the sites, with 1 O at 1.31 Å, 1 Hf at 2.23 Å and 2 Sr at 2.52 to 2.57 Å. One Sr lies on a 7-fold site of Hf, with 7 O at 2.28 to 2.57 Å. One Sr lies on a 7-fold site of Hf, with 7 O at 2.24 to 2.53 Å. A 3-fold site of O is empty, 1.94 Å from the O, 1.94 Å from the Sr and 2.11 Å from the Sr. Its largest moments, in μB, are 0.51 on O and 0.37 on O.", "energy_eV": {"HSE06": 24366.035}, "of_which_Kumagai_Oba_correction_eV": 0.216}, {"method": "HSE06", "charge": -2, "stable_for_fermi_levels_eV": [1.26, 2.18], "net_spin_μB": 0, "structure": "One O lies between the sites, with 1 O at 1.45 Å, 1 Hf at 2.15 Å and 2 Sr at 2.38 to 2.46 Å. One Sr lies on a 7-fold site of Hf, with 7 O at 2.28 to 2.48 Å. One Sr lies on a 7-fold site of Hf, with 7 O at 2.27 to 2.50 Å. A 3-fold site of O is empty, 1.79 Å from the O, 1.89 Å from the Sr and 2.12 Å from the Sr.", "energy_eV": {"HSE06": 24367.137}, "of_which_Kumagai_Oba_correction_eV": 0.641, "nearest_atoms": ["O 0.30 0.36 -1.08", "Sr -1.57 1.05 0.36", "Sr 1.21 -1.53 0.04", "O 0.37 -0.71 -2.06", "Hf 1.69 0.85 -2.64", "O -0.86 -2.41 -0.32", "O -0.46 2.91 -0.35", "O 2.03 -3.03 1.56", "O -2.50 -0.42 -1.18", "O 2.45 -3.06 -1.27", "O -0.82 1.84 2.47", "Hf 0.90 0.88 2.78", "O 2.32 -0.23 1.71", "O -2.90 -0.50 1.65", "O -3.32 2.37 1.48", "O -2.87 2.31 -1.33", "O 2.95 -0.18 -1.13", "O -0.01 1.97 -3.04", "O -0.32 -0.76 3.14", "O 2.33 2.33 -1.23", "O 1.83 2.31 1.40"], "next_state_found": {"method": "HSE06", "higher_by_eV": {"HSE06": 0.14}, "net_spin_μB": 0, "structure": "One O lies between the sites, with 1 O at 1.45 Å, 2 Hf at 2.14 to 2.61 Å and 2 Sr at 2.45 to 2.67 Å. One Sr lies on a 7-fold site of Hf, with 7 O at 2.28 to 2.67 Å. One Sr lies on a 7-fold site of Hf, with 7 O at 2.27 to 2.45 Å. A 3-fold site of O is empty, 1.51 Å from the O, 1.83 Å from the Sr and 2.05 Å from the Sr."}}, {"method": "HSE06", "charge": -3, "stable_for_fermi_levels_eV": null, "net_spin_μB": 1, "structure": "One Sr lies on a 7-fold site of Hf, with 7 O at 2.28 to 2.50 Å. One Sr lies on a 7-fold site of Hf, with 7 O at 2.25 to 2.53 Å. Those two atoms are 3.84 Å apart. Of the host's other atoms, these have drawn together: O–Hf from 3.57 to 2.72 Å. Its largest moments, in μB, are 0.69 on O and 0.27 on O.", "energy_eV": {"HSE06": 24369.687}, "of_which_Kumagai_Oba_correction_eV": 1.276}, {"method": "HSE06", "charge": -4, "stable_for_fermi_levels_eV": [2.18, 5.69], "net_spin_μB": 0, "structure": "One Sr lies on a 7-fold site of Hf, with 7 O at 2.29 to 2.47 Å. One Sr lies on a 7-fold site of Hf, with 7 O at 2.26 to 2.45 Å. Those two atoms are 3.38 Å apart.", "energy_eV": {"HSE06": 24371.488}, "of_which_Kumagai_Oba_correction_eV": 2.132, "nearest_atoms": ["Sr 1.09 1.28 0.19", "Sr -1.09 -1.28 -0.19", "O -3.07 -2.30 -0.55", "O 3.12 0.29 0.56", "O -2.26 0.54 0.56", "O 2.33 3.08 -0.54", "O 0.50 -0.14 -1.55", "O -0.29 -2.87 1.35", "O -0.01 -0.22 1.70", "O 1.96 2.08 2.32", "O 0.18 -2.92 -1.48", "O -0.58 2.65 1.35", "O -1.96 -0.46 -2.33", "O -0.12 2.55 -1.55"], "next_state_found": {"method": "HSE06", "higher_by_eV": {"HSE06": 0.08}, "net_spin_μB": 0, "structure": "One Sr lies on a 7-fold site of Hf, with 7 O at 2.28 to 2.45 Å. One Sr lies on a 7-fold site of Hf, with 7 O at 2.28 to 2.45 Å. Those two atoms are 3.47 Å apart."}}, {"method": "HSE06", "charge": -5, "stable_for_fermi_levels_eV": null, "net_spin_μB": 1, "structure": "One Sr lies on a 7-fold site of Hf, with 8 O at 2.26 to 2.82 Å. One Sr lies on a 7-fold site of Hf, with 7 O at 2.27 to 2.53 Å. Those two atoms are 3.80 Å apart. Its largest moments, in μB, are 0.25 on Hf.", "energy_eV": {"HSE06": 24377.892}, "of_which_Kumagai_Oba_correction_eV": 2.887}], "search": {"charges_tried": [-6, -5, -4, -3, -2, -1, 0, 1], "r2SCAN_relaxations_in_the_small_cell": 446, "r2SCAN_relaxations_in_the_main_cell": 56, "HSE06_relaxations": 52}, "host_crystal": {"lattice": "relaxed in r²SCAN", "primitive_cell_Å": ["5.1140 0.0000 -0.0063", "0.0000 5.1815 0.0000", "-0.8642 0.0000 5.2243"], "atoms_Å": ["Hf 0.8923 0.2168 1.5230", "Hf 3.3574 4.9648 3.6950", "Hf 3.7896 2.8075 1.0828", "Hf 0.4602 2.3740 4.1351", "O -0.1845 3.8465 2.7241", "O 4.4343 1.3350 2.4938", "O 4.0022 1.2557 5.1060", "O 0.2476 3.9258 0.1120", "O 1.6318 0.8613 3.4243", "O 2.6180 4.3202 1.7937", "O 2.1859 3.4521 4.4058", "O 2.0639 1.7294 0.8121"], "static_permittivity_in_r2SCAN_xx_yy_zz": [19.8, 18.3, 15.0], "supercells": {"small": {"atoms": 96, "nearest_image_Å": 10.6}, "main": {"atoms": 144, "nearest_image_Å": 12.4, "matrix": [[-1, 2, -1], [1, 2, 1], [2, -1, -1]], "k_point": [0.23, -0.23, -0.208]}, "large": {"atoms": 288, "nearest_image_Å": 15.9}}}, "notes_on_the_results": {"notes_with_values_in_HSE06_unless_they_name_another_method": ["Sr_Hf–Sr_Hf(+1) has more of the host's atoms off their sites than at -4, so its further carriers may be held by the rearranged host as much as by the defect.", "Sr_Hf–Sr_Hf(+1) wasn't searched in full, and its shape wasn't carried to further charges.", "Sr_Hf–Sr_Hf(0) has more of the host's atoms off their sites than at -4, so its further carriers may be held by the rearranged host as much as by the defect.", "Sr_Hf–Sr_Hf(-2) has more of the host's atoms off their sites than at -4, so its further carriers may be held by the rearranged host as much as by the defect.", "The search of Sr_Hf–Sr_Hf(+1) was cut short, or few of its relaxations ended as this defect, so a lower state may be missing.", "Sr_Hf(+2) has more bonds between the host's anions than at -2, so its further holes may be held by the rearranged host as much as by the defect.", "Sr_Hf(+1) has more bonds between the host's anions than at -2, so its further holes may be held by the rearranged host as much as by the defect.", "Sr_Hf(0) has more of the host's atoms off their sites than at -2, so its further carriers may be held by the rearranged host as much as by the defect.", "In HSE06 the host traps a hole by itself, 0.10 eV from the band's edge, so a further one that a defect holds no more than 0.05 eV deeper isn't counted."]}, "run_times": ["search of many r²SCAN relaxations, four at a time, in the small cell, 10 runs (96 atoms): 1,318 to 4,421 s each on 16 vCPUs (AMD EPYC, Intel Xeon).", "r²SCAN relaxation, in the main cell, 58 runs: 79 to 688 s each on 8 vCPUs (AMD EPYC, Intel Xeon).", "HSE06 band edges, in the primitive cell (12 atoms): 17 s on 32 vCPUs (AMD EPYC).", "r²SCAN band edges, in the primitive cell, 2 runs (12 atoms): 8 to 42 s each on 32 vCPUs (AMD EPYC).", "HSE06 relaxation, in the main cell, 53 runs: 7 to 43 s each on one H100.", "r²SCAN relaxation, in the large cell: 94 s on 32 vCPUs (AMD EPYC).", "r²SCAN relaxation, in the large cell, 3 runs: 7 to 8 s each on one H100.", "PBE0 relaxation, in the main cell, 4 runs: 6 to 7 s each on one H100.", "PBE0 band edges, in the primitive cell (12 atoms): 15 s on 32 vCPUs (AMD EPYC)."]}